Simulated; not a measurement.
{"formula": "ScMgCu4Sn2", "space_group": "P4/mmm", "property": "plasma frequency and Fermi velocity", "method": {"name": "r²SCAN", "program": "The DFT code and BoltzTraP2 26.3.1", "known_error": "In our tests on 28 metals, its plasma frequencies missed the measured ones by 13% in the median and were mostly too high, most of all in the magnets Fe and FeSn, at 1.7 and 2.6 times the measured."}, "notes": ["BoltzTraP2 interpolated the bands from 165 irreducible k-points. The sums over the Fermi surface are at 300 K, without spin–orbit coupling. The plasma frequency is Drude's, unscreened. All electrons are taken to have one mean free path λ, which isn't calculated. Correlations that make electrons heavier are left out."], "values": {"plasma_frequency_eV": 4.7, "rms_fermi_velocity_1e5_m_per_s": 7.26, "resistivity_times_mean_free_path_1e-16_ohm_m2": 17.1, "lowest_plasma_frequency_eV": 4.65, "highest_plasma_frequency_eV": 4.81, "resistivity_times_mean_free_path_along_best_axis_1e-16_ohm_m2": 15.2, "resistivity_times_mean_free_path_along_worst_axis_1e-16_ohm_m2": 18.2}, "structure": {"cell": {"a": 4.393, "c": 6.646}, "sites": [["Sc", "1a", 0, 0, 0], ["Mg", "1d", 0.5, 0.5, 0.5], ["Cu", "4i", 0, 0.5, 0.2577], ["Sn", "1b", 0, 0, 0.5], ["Sn", "1c", 0.5, 0.5, 0]], "relaxed_in": "r²SCAN", "starting_structure": "a calculated one from the Open Quantum Materials Database"}, "ground_state": {"method": "r²SCAN", "program": "dft", "energy_above_hull_meV_per_atom": 132, "magnetic_order": "none"}, "notes_on_the_results": {"notes": ["The plasma frequency is 4.65 eV in the ab plane and 4.81 along c, with a root mean square of 4.70. On their own k-mesh, these sums have 0.26 states per eV and atom at the Fermi level.", "The resistivity times λ is 18.2 × 10⁻¹⁶ Ω m² in the ab plane and 15.2 along c, with a harmonic mean of 17.1."]}, "run_times": {"this_property": ["r²SCAN single point with band energies, 2 runs (8 atoms, 384 k-points): 20 s (bands at 72 k-points) and 21 s (bands at 165 k-points) on 4 vCPUs (Intel Xeon).", "r²SCAN single point with band energies (8 atoms, 384 k-points, bands at 320 k-points): 14 s on 16 vCPUs (Intel Xeon).", "BoltzTraP2, band interpolation and Boltzmann transport, 2 runs (8 atoms, 5 bands): 16 s (165 irreducible k-points) and 18 s (72 irreducible k-points) on 4 vCPUs (AMD EPYC).", "Together these used 8.7 vCPU-minutes."]}}